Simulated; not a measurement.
{"subject": "BAs with O on 6.25% of the As sites (2.3×10²¹ cm⁻³)", "series": ["Dopants on 6.25% of the As sites of BAs (2.3×10²¹ cm⁻³)", "O on As in BAs"], "host": {"name": "BAs", "space_group": "F-43m", "conventional_vectors_ang": {"a": [4.784, 0.0, 0.0], "b": [0.0, 4.784, 0.0], "c": [0.0, 0.0, 4.784]}, "about": "Its lattice was relaxed beforehand in our DFT code, with r²SCAN.", "conduction_edge_at": "0.80 of the way from Γ to X", "valence_edge_at": "Γ"}, "cell": {"about": "One neutral dopant in a periodic cell with the undoped lattice, so the dopants form an ordered array, all of them substitutional, with no pairs, clusters or compensating defects. It doesn't show whether so much can be dissolved, or how much of it would be active in a real sample. In particular, one neutral dopant can't form a negative DX centre by taking another's electron.", "formula": "B16As15O", "nearest_dopants_apart_ang": 8.3, "vectors_ang": [[-4.784, 4.784, 4.784], [4.784, -4.784, 4.784], [4.784, 4.784, -4.784]]}, "structure": {"method": "r²SCAN in VASP 6.6.1 (our patched build), on a k-mesh of 4×4×4, shifted off Γ, with our own optimiser. PBEsol first relaxed 6 starts with no symmetry in a cell of 64 atoms: the dopant on its site, with its neighbours moved out or in, with a bond broken in either of two ways, and shaken. r²SCAN then relaxed the lowest few there, each with the symmetry that it nearly had, and the best once more with no symmetry and a bond stretched. The lowest, and up to three others that might be lower at this concentration, were then relaxed in this cell. A form with less symmetry is taken only if it's lower by about 0.03 eV. In r²SCAN, a dopant whose valence differs from the replaced atom's began with a moment, and unless one is given lost it, or was lower without it. A hybrid's own relaxation, which wasn't run, might trap a carrier that this leaves free.", "site": "As site, beside 4 B", "point_group": "mm2", "keeps_the_site's_symmetry": false, "dopant's_move_ang": 0.69, "bonds_ang": ["B 1.446", "B 1.446", "B 2.803", "B 2.803"], "moment_bohr_magnetons": 1.0, "the_replaced_atom's_bonds_ang": ["B 2.072", "B 2.072", "B 2.072", "B 2.072"], "atoms_near_the_dopant_ang": ["O 0.000 0.000 0.000", "B -0.945 -0.945 -0.553", "B 0.945 0.945 -0.553", "B 1.337 -1.337 2.070", "B -1.337 1.337 2.070", "As -0.015 2.382 -1.735", "As 0.015 -2.382 -1.735", "As 2.382 -0.015 -1.735", "As -2.382 0.015 -1.735", "As 2.283 2.283 0.684", "As -2.283 -2.283 0.684", "B 1.218 -1.218 -2.936", "B -1.218 1.218 -2.936", "As -2.366 2.366 0.664", "As 2.366 -2.366 0.664", "B 1.169 -3.577 -0.503", "B 3.577 -1.169 -0.503", "B -3.577 1.169 -0.503", "B -1.169 3.577 -0.503", "As -0.016 -2.403 3.106", "As -2.403 -0.016 3.106", "As 2.403 0.016 3.106", "As 0.016 2.403 3.106", "As 0.000 0.000 -4.100"], "other_forms": [{"energy_over_it_eV": 0.3, "site": "As site, beside 4 B", "point_group": "3m", "keeps_the_site's_symmetry": false, "dopant's_move_ang": 0.51, "bonds_ang": ["B 1.662", "B 1.662", "B 1.662", "B 2.816"], "moment_bohr_magnetons": 1.0}]}, "lattice_strain": {"method": "r²SCAN in VASP 6.6.1 (our patched build): the doped cell's stress, less the undoped cell's and corrected for the plane waves' cutoff and the forces left on its atoms, over the host's stiffness. This is the strain that would free the cell, to first order, averaged over the dopant's orientations. It includes the free carriers' own effect. The bands below are at the undoped lattice, and the gap's further change is the undoped host's under this strain, in r²SCAN.", "known_error": "Against measured lattices, for 17 dopants in Si, Ge, diamond, GaAs, GaSb and two oxides, the median error in the strain over the dopants' density was 0.25 Å³, or 9%, with every sign right, which passed our check. In those oxides, Nb's in SrTiO₃ was 1% too large, and Sn's in In₂O₃ 37% too small. It has no layered host.", "mean_linear_strain_percent": -0.197, "linear_strain_over_the_dopants'_density_ang3": -0.86, "gap's_further_change_eV": -0.006}, "bands": {"method": "Each method is a self-consistent run in VASP 6.6.1 (our patched build) on the structure above, with a Gaussian smearing of 0.08 eV and no spin–orbit coupling. Our own script unfolds its orbitals by projecting them on the host's Bloch states. A doped cell's band edge is where most of the weight of the host's edge state has gone, so the dopant's own states may lie in the gap beyond it. Where the dopant splits degenerate states, an edge or valley is the mean of those that fold onto one k-point of the cell. Changes are from the same cell with no dopant, and an edge's own shift is against the mean potential at the cores of the host's atoms beyond the dopant's neighbours. A share on an atom is that of the weight within all the atoms' spheres. Carriers count as free where over half of their orbital (or 35%, if that gives a whole number of them) lies on the host's few states nearest the edge, or nearly all on its nearest dozen, and the edge itself holds some. Two filled orbitals that share one such state evenly count as one. The plane waves reach 430 eV, with the PAW files As_GW, B_GW and O_GW. Levels are from the doped cell's valence edge, and their ranges are over the k-points that were run. The dopant's own are the states with over a quarter of their weight on it, within the energies that were looked at. For these levels, an edge that isn't well defined is taken as the undoped cell's, aligned by the potential at the cores, or, in a cell with no free carriers or partly filled band, as its lowest empty level, if that is higher.", "known_error": "Which of a dopant's carriers are bound, and its own levels, weren't checked against measurements, and one dopant in a cell can't be a mixture of charge states. Mo on 6.25% of In₂O₃'s In sites has no free electrons here in HSE06, though measured Mo-doped films have 2 to 5×10²⁰ cm⁻³. In our tests on F in ZnO and Al in Si, a cutoff of 620 eV with finer grids moved the meta-GGAs' change of gap, Fermi level and mass by at most 1%. For Al in 54 atoms of Si, a finer k-mesh moved HSE06's by 3%, 1% and under 1%. The array's shape matters. For 147 dopants in two shapes of cell, scaled to one concentration, r²SCAN's change of gap differed by a median of 0.012 eV (28% of it), and for one in ten by over 0.04 eV, or more than its own size.", "HSE06, a screened hybrid": {"k_mesh": "3×3×3, through Γ", "spin": "It was started with a moment, and the array's moments are all parallel. An edge's level is the two spins' mean.", "outcome": "It gives no free carriers.", "moment_bohr_magnetons": {"cell": 1.0, "in_the_dopant's_sphere": 0.03, "in_its_neighbours'": 0.35}, "undoped_gap_eV": 1.825, "conduction_edge": {"note": "It isn't well defined, since the dopant spreads its weight over levels that lie well apart.", "split_in_the_minority_spin_between": [{"shift_eV": -0.403, "weight_percent": 37}, {"shift_eV": 0.372, "weight_percent": 8}, {"shift_eV": 0.642, "weight_percent": 44}]}, "valence_edge": {"note": "It isn't well defined, since the dopant spreads its weight over levels that lie well apart.", "split_in_the_majority_spin_between": [{"shift_eV": -0.466, "weight_percent": 8}, {"shift_eV": -0.408, "weight_percent": 27}, {"shift_eV": -0.269, "weight_percent": 18}, {"shift_eV": 0.276, "weight_percent": 21}, {"shift_eV": 1.472, "weight_percent": 12}]}, "gap_between_the_cell's_filled_and_empty_bands_at_the_k_points_run_eV": 0.442, "impurity_bands_in_the_gap": [{"spin": "majority", "mean_eV": 0.33, "range_eV": [0.17, 0.49], "filled_percent": 100, "on_the_dopant_percent": 6, "on_its_neighbours_percent": 46, "can_hold_electrons": 1}, {"spin": "majority", "mean_eV": 1.16, "range_eV": [0.93, 1.48], "filled_percent": 0, "on_the_dopant_percent": 4, "on_its_neighbours_percent": 54, "can_hold_electrons": 1}, {"spin": "minority", "mean_eV": 1.52, "range_eV": [1.14, 1.7], "filled_percent": 0, "on_the_dopant_percent": 5, "on_its_neighbours_percent": 45, "can_hold_electrons": 1}], "energies_looked_at_eV": [-0.4, 4.5]}, "r²SCAN, a meta-GGA": {"k_mesh": "6×6×6, shifted off Γ", "spin": "It was started with a moment, and the array's moments are all parallel. An edge's level is the two spins' mean.", "outcome": "It gives no free carriers.", "moment_bohr_magnetons": {"cell": 1.0, "in_the_dopant's_sphere": 0.03, "in_its_neighbours'": 0.4}, "undoped_gap_eV": 1.368, "conduction_edge": {"note": "It isn't well defined, since the dopant spreads its weight over levels that lie well apart.", "split_in_the_minority_spin_between": [{"shift_eV": -0.342, "weight_percent": 39}, {"shift_eV": 0.414, "weight_percent": 9}, {"shift_eV": 0.632, "weight_percent": 41}]}, "valence_edge": {"note": "It isn't well defined, since the dopant spreads its weight over levels that lie well apart.", "split_in_the_majority_spin_between": [{"shift_eV": -0.406, "weight_percent": 27}, {"shift_eV": -0.355, "weight_percent": 14}, {"shift_eV": 0.158, "weight_percent": 24}, {"shift_eV": 0.988, "weight_percent": 16}]}, "gap_between_the_cell's_filled_and_empty_bands_at_the_k_points_run_eV": 0.2, "impurity_bands_in_the_gap": [{"spin": "majority", "mean_eV": 0.08, "range_eV": [-0.12, 0.22], "filled_percent": 100, "on_the_dopant_percent": 6, "on_its_neighbours_percent": 45, "can_hold_electrons": 1}, {"spin": "majority", "mean_eV": 0.66, "range_eV": [0.42, 0.99], "filled_percent": 0, "on_the_dopant_percent": 4, "on_its_neighbours_percent": 52, "can_hold_electrons": 1}, {"spin": "minority", "mean_eV": 1.12, "range_eV": [0.77, 1.36], "filled_percent": 0, "on_the_dopant_percent": 5, "on_its_neighbours_percent": 43, "can_hold_electrons": 1}], "energies_looked_at_eV": [-1.3, 3.9]}, "TASK, a meta-GGA made for band gaps": {"k_mesh": "6×6×6, shifted off Γ", "spin": "It was started with a moment, and the array's moments are all parallel. An edge's level is the two spins' mean.", "outcome": "It gives no free carriers.", "moment_bohr_magnetons": {"cell": 1.0, "in_the_dopant's_sphere": 0.02, "in_its_neighbours'": 0.45}, "undoped_gap_eV": 1.579, "conduction_edge": {"note": "It isn't well defined, since the dopant spreads its weight over levels that lie well apart.", "split_in_the_minority_spin_between": [{"shift_eV": -0.258, "weight_percent": 45}, {"shift_eV": 0.523, "weight_percent": 8}, {"shift_eV": 0.683, "weight_percent": 36}]}, "valence_edge": {"note": "It isn't well defined, since the dopant spreads its weight over levels that lie well apart.", "split_in_the_majority_spin_between": [{"shift_eV": -0.461, "weight_percent": 42}, {"shift_eV": 0.199, "weight_percent": 23}, {"shift_eV": 1.097, "weight_percent": 16}]}, "gap_between_the_cell's_filled_and_empty_bands_at_the_k_points_run_eV": 0.167, "impurity_bands_in_the_gap": [{"spin": "majority", "mean_eV": 0.11, "range_eV": [-0.1, 0.27], "filled_percent": 100, "on_the_dopant_percent": 6, "on_its_neighbours_percent": 46, "can_hold_electrons": 1}, {"spin": "majority", "mean_eV": 0.71, "range_eV": [0.44, 1.1], "filled_percent": 0, "on_the_dopant_percent": 4, "on_its_neighbours_percent": 51, "can_hold_electrons": 1}, {"spin": "minority", "mean_eV": 1.43, "range_eV": [1.07, 1.7], "filled_percent": 0, "on_the_dopant_percent": 4, "on_its_neighbours_percent": 41, "can_hold_electrons": 1}], "energies_looked_at_eV": [-1.3, 4.2]}, "LAK, a meta-GGA made for gaps and bonding": {"k_mesh": "6×6×6, shifted off Γ", "spin": "It was started with a moment, and the array's moments are all parallel. An edge's level is the two spins' mean.", "outcome": "It gives no free carriers.", "moment_bohr_magnetons": {"cell": 1.0, "in_the_dopant's_sphere": 0.03, "in_its_neighbours'": 0.41}, "undoped_gap_eV": 1.719, "conduction_edge": {"note": "It isn't well defined, since the dopant spreads its weight over levels that lie well apart.", "split_in_the_minority_spin_between": [{"shift_eV": -0.335, "weight_percent": 40}, {"shift_eV": 0.404, "weight_percent": 10}, {"shift_eV": 0.619, "weight_percent": 39}]}, "valence_edge": {"note": "It isn't well defined, since the dopant spreads its weight over levels that lie well apart.", "split_in_the_majority_spin_between": [{"shift_eV": -0.402, "weight_percent": 27}, {"shift_eV": -0.298, "weight_percent": 15}, {"shift_eV": 0.233, "weight_percent": 22}, {"shift_eV": 1.08, "weight_percent": 15}]}, "gap_between_the_cell's_filled_and_empty_bands_at_the_k_points_run_eV": 0.213, "impurity_bands_in_the_gap": [{"spin": "majority", "mean_eV": 0.2, "range_eV": [0.01, 0.34], "filled_percent": 100, "on_the_dopant_percent": 6, "on_its_neighbours_percent": 47, "can_hold_electrons": 1}, {"spin": "majority", "mean_eV": 0.78, "range_eV": [0.55, 1.08], "filled_percent": 0, "on_the_dopant_percent": 4, "on_its_neighbours_percent": 54, "can_hold_electrons": 1}, {"spin": "minority", "mean_eV": 1.46, "range_eV": [1.14, 1.69], "filled_percent": 0, "on_the_dopant_percent": 5, "on_its_neighbours_percent": 43, "can_hold_electrons": 1}], "energies_looked_at_eV": [-1.1, 4.3]}, "agreement": "The methods agree on the number of free carriers."}, "run_times": ["PBEsol relaxation of a doped cell in VASP, 6 runs (64 atoms): 181 to 429 s each on 8 vCPUs (AMD EPYC, Intel Xeon).", "r²SCAN relaxation of a doped cell in VASP, 2 runs (64 atoms): 874 to 1,507 s each on 32 vCPUs (AMD EPYC).", "r²SCAN relaxation of a doped cell in VASP, 4 runs (32 to 64 atoms): 404 to 733 s each on 16 vCPUs (AMD EPYC).", "r²SCAN stress of the doped cell in VASP (32 atoms): 997 s on 16 vCPUs (Intel Xeon).", "r²SCAN stress of the undoped cell in VASP (32 atoms): 410 s on 8 vCPUs (AMD EPYC).", "r²SCAN bands of the doped cell in VASP (32 atoms): 571 s on 32 vCPUs (Intel Xeon).", "r²SCAN bands of the undoped cell in VASP (32 atoms): 343 s on 8 vCPUs (AMD EPYC).", "TASK bands of the doped cell in VASP (32 atoms): 440 s on 32 vCPUs (Intel Xeon).", "TASK bands of the undoped cell in VASP (32 atoms): 321 s on 8 vCPUs (AMD EPYC).", "LAK bands of the doped cell in VASP (32 atoms): 671 s on 32 vCPUs (Intel Xeon).", "LAK bands of the undoped cell in VASP (32 atoms): 361 s on 8 vCPUs (Intel Xeon).", "HSE06 bands of the doped cell in VASP (32 atoms): 1,633 s on 32 vCPUs (Intel Xeon).", "HSE06 bands of the undoped cell in VASP (32 atoms): 503 s on 32 vCPUs (AMD EPYC)."]}